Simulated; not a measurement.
{"material": "amorphous Ge₄₄Se₅₆", "nominal_atomic_percent": {"Ge": 44.0, "Se": 56.0}, "how_its_cells_were_made": "A learned potential (a NEP) cooled 6 melts of about 100 atoms (starting temperature 1200 K) at 0.7 K/ps, under 0.3 GPa, and another, PET-MAD, annealed them. VASP, in r²SCAN+rVV10 without spin, then relaxed each glass's atoms and volume at 0 K. The melts were cooled under a load, which was chosen to bring six trial glasses near their measured densities. So fast a quench leaves more disorder than a real glass has, and the composition may really crystallise or unmix.", "cell": "Number 6 of 6. One cell's values scatter about the glass's.", "atoms_in_the_cell": {"Ge": 44, "Se": 56}, "structure": {"method": "A learned potential's quench, last relaxed in r²SCAN+rVV10 by our DFT code.", "cubic_cell_side_angstrom": 14.057, "positions_angstrom": {"Ge": [[7.43, 8.44, 9.07], [4.25, 13.39, 6.83], [6.74, 2.54, 13.89], [4.54, 13.17, 1.06], [11.82, 12.84, 7.21], [7.99, 7.48, 5.7], [6.81, 4.59, 12.23], [13.12, 9.5, 11.62], [0.89, 6.71, 1.8], [4.06, 0.69, 8.87], [5.98, 1.88, 9.92], [9.94, 9.37, 0.81], [3.9, 8.18, 0.91], [3.1, 11.51, 2.63], [0.04, 4.87, 8.17], [11.72, 5.16, 0.58], [9.28, 2.16, 10.12], [6.89, 4.87, 3.33], [1.01, 10.18, 6.56], [7.23, 10.39, 0.9], [5.27, 10.47, 11.39], [12.31, 13.6, 10.43], [9.18, 5.65, 2.84], [11.75, 9.59, 9.32], [7.08, 5.02, 8.93], [4.83, 7.98, 11.63], [7.02, 13.04, 3.98], [3.43, 11.33, 9.82], [9.55, 11.01, 4.43], [2.19, 7.85, 8.9], [1.38, 1.3, 1.49], [13.94, 12.58, 3.78], [12.27, 1.44, 13.8], [12.12, 12.03, 13.5], [9.52, 1.82, 2.55], [12.95, 4.14, 2.64], [0.18, 4.59, 12.51], [13.4, 1.46, 7.61], [10.75, 6.71, 8.3], [12.36, 11.58, 1.95], [4.7, 2.2, 2.84], [2.36, 2.32, 5.87], [5.27, 4.41, 6.18], [0.03, 8.49, 0.15]], "Se": [[5.96, 11.96, 13.23], [11.74, 4.73, 9.02], [10.59, 3.99, 3.79], [0.02, 2.43, 5.55], [13.54, 6.3, 3.66], [0.03, 13.23, 7.88], [9.25, 13.43, 4.71], [7.71, 9.51, 6.8], [2.82, 10.22, 0.51], [9.06, 2.75, 0.34], [11.95, 8.39, 7.18], [14.0, 2.65, 9.51], [6.97, 7.03, 11.97], [3.21, 4.18, 4.71], [7.54, 2.51, 8.2], [6.22, 8.17, 1.21], [10.68, 12.01, 9.17], [6.44, 10.85, 3.28], [7.47, 0.93, 11.46], [4.54, 7.57, 9.28], [11.77, 3.54, 12.76], [9.91, 8.1, 10.08], [8.96, 5.69, 6.98], [3.74, 11.13, 7.41], [3.67, 1.35, 0.42], [11.88, 0.95, 1.99], [1.26, 4.58, 0.71], [3.25, 6.9, 13.01], [1.25, 12.83, 1.56], [9.93, 11.7, 1.87], [10.76, 10.27, 12.58], [1.56, 9.84, 10.08], [6.5, 13.58, 6.24], [13.8, 11.94, 11.73], [5.89, 6.63, 4.74], [2.83, 0.09, 5.09], [12.32, 9.11, 1.87], [7.26, 10.67, 10.16], [6.88, 3.01, 4.76], [5.45, 4.27, 1.55], [0.45, 1.18, 13.2], [2.75, 13.55, 10.46], [0.95, 6.26, 10.09], [11.88, 11.26, 5.52], [1.01, 10.35, 4.11], [4.98, 3.91, 10.69], [3.17, 2.74, 8.06], [12.74, 6.65, 13.01], [6.55, 0.36, 2.04], [2.01, 7.93, 6.55], [8.82, 4.58, 10.81], [3.0, 7.15, 2.82], [9.48, 7.77, 3.9], [10.8, 13.92, 12.68], [9.55, 6.2, 0.58], [11.1, 1.04, 7.04]]}}, "density": {"method": "The volume that VASP's r²SCAN+rVV10 gave after the learned potential's quench.", "known_error": "It was about 4% under the measured density in 32 chalcogenide glasses and films.", "g_per_cm3": 4.55}, "thermal_conductivity": {"method": "Calculated by the harmonic theory of Allen and Feldman, in r²SCAN+rVV10 without spin, by our plane-wave PAW DFT code. That relaxed the cell's atoms again at its volume, to 0.003 eV/Å, and found its force constants by perturbation theory, at 300 eV and Γ. They were interpolated to 4×4×4 wavevectors, with the long-ranged forces of the Born charges. A mode's diffusivity sums its couplings to the others by the heat flux, and we gave that sum's delta function a Gaussian's standard deviation of 0.41 meV, which is four spacings of the lower half of the modes. The modes have Bose–Einstein statistics, and the structure is frozen at every temperature. Anharmonicity, the long free paths of sound waves, any electrons' heat and a film's interfaces are left out.", "known_error": "It usually reads low, and it failed its check on changes. For about 35 chalcogenide glasses and films at room temperature, it gave a median of about 0.75 of the measured value, and 0.6 to 1.15 for eight in ten. Most bulk selenides read about 0.7, as did Ge₂Sb₂Te₅, the best-measured film, while one laboratory's films and two Te-rich glasses mostly read high. It followed the changes among bulk Ge–Ga–Se glasses, but among like tellurides it did worse than assuming none. Other temperatures are unchecked, and many such glasses soften or crystallise below 600 K.", "at_300_k_w_per_m_k": 0.181, "along_x_y_and_z_at_300_k_w_per_m_k": [0.174, 0.196, 0.174], "by_temperature_w_per_m_k": {"100 K": 0.16, "150 K": 0.172, "200 K": 0.177, "250 K": 0.18, "300 K": 0.181, "400 K": 0.183, "500 K": 0.184, "600 K": 0.184}}, "dielectric_response": {"method": "Perturbation theory in r²SCAN+rVV10 by our DFT code, on one shifted k-point, with the ions' part from the harmonic modes at Γ. One soft mode can dominate that part in a cell.", "known_error": "These weren't checked against measurements, and defect levels in a quenched cell's gap can inflate them. In 99 chalcogenide cells the electronic constant was a median 6% above that of a method in VASP, and the static one 9%.", "electronic_dielectric_constant": 9.07, "static_dielectric_constant": 17.5, "mean_born_charges_e": {"Ge": 2.28, "Se": -1.79}}, "run_times": ["r²SCAN+rVV10 relaxation, perturbation theory with a field and Allen–Feldman sums in our DFT code (100 atoms): 975 s on 16 vCPUs (AMD EPYC)."]}